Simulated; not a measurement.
{"formula": "CeHg2Co3F12", "space_group": "C2/m", "property": "band gap", "method": {"name": "HSE06, without phonons or spin–orbit coupling, but for the values that name the coupling", "program": "dft", "known_error": "In our tests on 44 magnetic insulators of 3d metals, HSE06 missed the measured gap, mostly an edge of absorption, by 0.7 eV on average, and was usually too wide."}, "notes": ["The least direct gap is taken within one spin.", "HSE06 can hold up moments and open a false gap in a compound that is really a metal, as many with one d electron or a mixed valence are.", "That is with the moments along c, and is only an estimate, since a magnet's band edges may be other states in the two methods.", "Coordinates of k are in the reciprocal axes of the conventional cell.", "The remaining notes are on the crystal's structure and ground state.", "r²SCAN+U can choose the wrong magnetic order, or give one to a crystal that really has none.", "With a U, an order of the d orbitals can distort a crystal far more than it really does."], "caution": "The crystal's structure or ground state is in some doubt; see the notes after the results.", "structure": {"cell": {"a": 13.444, "b": 7.726, "c": 8.018, "beta": 125.45}, "sites": [["Ce", "2a", 0, 0, 0], ["Hg", "4i", 0.3828, 0, 0.3624], ["Co", "2c", 0, 0, 0.5], ["Co", "4f", 0.25, 0.25, 0.5], ["F", "4i", 0.063, 0, 0.806], ["F", "4i", 0.3027, 0, 0.5571], ["F", "8j", 0.1159, 0.1898, 0.5321], ["F", "8j", 0.1489, 0.1821, 0.1929]], "relaxed_in": "r²SCAN+U (U = 1 eV on Ce and 2.3 eV on Co)", "starting_structure": "a calculated one from the Alexandria database"}, "values": {"band_gap_eV": 1.39, "gap_type": "between opposite spins", "valence_top_at": "zone-boundary point k = (0, 0, 0.5)", "conduction_bottom_at": "Γ", "least_direct_gap_eV": 1.4, "least_direct_gap_at": "Γ", "band_gap_with_spin_orbit_eV": 1.3, "sizes_of_the_largest_moments_within_atomic_spheres_μB": {"Co": 2.67}}, "ground_state": {"method": "r²SCAN+U", "program": "dft", "energy_above_hull_meV_per_atom": 159, "band_gap_eV": 0.46, "band_gap_with_spin_orbit_eV": 0.37, "magnetic_order": "ferrimagnetic", "kind_of_order_is_decided_in_this_method": false}, "notes_on_the_results": {"notes": ["The valence top is in the minority spin, and the conduction bottom in the other.", "The gap with spin–orbit coupling is HSE06's, less the 0.09 eV that the coupling takes from the gap in r²SCAN+U on this structure.", "The coupling changes the ground state's gap by at most a third, and on average narrows its direct gaps by under a third of the least one, so the bands are taken not to be inverted by it.", "The remaining notes are on the crystal's structure and ground state.", "The crystal's relaxation moved far from the starting structure.", "The crystal's relaxation began in space group R-3m with 18 atoms in the primitive cell, and didn't keep that symmetry.", "The magnetic order is undecided, since the lowest states are too close to rank with confidence."]}, "run_times": {"this_property": ["HSE06 single point with band energies, with its SCF unconverged, 2 runs (18 atoms, 3×3×3 k-mesh, bands at 7 k-points, spin-polarised): 2.1 to 4.4 min each on 16 vCPUs (Intel Xeon).", "PBEsol+U single point, 2 runs (18 atoms, 12 k-points, spin-polarised): 43 s to 3.5 min each on 4 vCPUs (Intel Xeon).", "PBEsol+U search for the lowest filling of the orbitals (18 atoms, 12 k-points, spin-polarised, light settings): 4.7 min on 4 vCPUs (Intel Xeon).", "HSE06 single point with band energies (18 atoms, 3×3×3 k-mesh, bands at 7 k-points, spin-polarised): 19 min on 16 vCPUs (Intel Xeon).", "Together these used 7.4 vCPU-hours."]}}